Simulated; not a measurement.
{"formula": "Ga3AlAs4", "space_group": "P-43m", "property": "a dopant's or impurity's charge states, levels and formation energy", "of": {"defect": "P on As's site"}, "series": ["Guests on As's site in Ga3AlAs4 (P-43m)", "P on As's site in different crystals"], "results": {"r²SCAN": {"method": {"name": "r²SCAN supercell at one k-point, searched from several starting structures in PBEsol, corrected for its size, and set against HSE06's band edges, with the energies of the states that are stable or nearly so from a larger supercell of 96 atoms at four k-points", "program": "VASP 6.6.1 for the supercells and the alignment of the band edges, and our DFT code for the host's permittivities, gap in HSE06 and competing phases, with our own scripts for the search, the relaxations and the size correction", "known_error": "As it's run here, against 16 measured levels of s and p elements on a site (12 in Si or Ge), this method was 0.09 eV off on average, or 7% of the gap (34% at worst), where guessing mid-gap is 31% off. That passed our mark. It gave no value for 2 more. The tests of the method as it's run here weren't blind: the calculation, and our rules for which values count, were refined after results on those cases had been seen, though nothing was fitted to them. Formation energies were checked only for 8 interstitial 3d metals in Si, and were 0.43 eV (16%) from measured ones on average, and mostly too low.", "formation_energies": "They are VASP's, all lowered by 0.01 eV, which is our DFT code's difference from it on single points at a charge of 0, each with its own elements. That is because VASP's PAW files here are lighter."}, "values": {"host_band_gap_in_HSE06_eV": 1.67, "stable_charges": [0], "transition_levels": [], "formation_energy_with_fermi_level_at_valence_band_top_eV": {"0": 0.12}, "formation_energy_with_fermi_level_in_mid_gap_eV": 0.12, "growth_for_these_energies": {"favours_the_defect": "most", "chemical_potentials_from_elements_at_0_K_eV": {"P": -0.24, "As": 0.0}, "in_equilibrium_with": ["solid AlAs from the Materials Project", "solid AlP from the Materials Project"]}}, "bader_charges": {"method": "Bader's partition of r²SCAN's density in our DFT code, on VASP's structures and spins, in units of e. They are usually much smaller than formal charges.", "by_the_cell's_charge": {"0": {"guest": -1.23, "atom_that_it_replaces": -1.1, "nearest_neighbours": [{"element": "Ga", "count": 3, "mean_charge": 0.81, "in_the_perfect_crystal": 0.77}, {"element": "Al", "count": 1, "mean_charge": 2.12, "in_the_perfect_crystal": 2.1}]}}}, "second_code": {"method": "Our DFT code repeated the stable states in r²SCAN as single points on VASP's structures and spins, with its own PAW files and its own energies of the elements. It then searched each for a lower electronic state, with the spin free and the atoms held. The structures, the band edges, any change in a larger supercell and any hydrogen-like estimate are taken from the first calculation, so those aren't checked.", "formation_energy_from_the_elements_in_mid_gap": {"VASP_eV": -0.11, "dft_eV": -0.12, "difference_as_percent": -7.0}, "search_by_charge": {"0": "It found no state more than 0.05 eV lower."}}}, "HSE06": {"method": {"name": "HSE06 supercell at one k-point, with the atoms relaxed from where r²SCAN left them after a search in PBEsol, and corrected for its size, with r²SCAN's changes of energy in a larger supercell of 96 atoms at four k-points", "program": "Our DFT code, after the semilocal runs in VASP 6.6.1, with our own scripts for the search, the relaxations and the size correction", "known_error": "As it's run here, against 18 measured levels of s and p elements on a site (13 in Si or Ge), this method was 0.08 eV off on average, or 9% of the gap (36% at worst), and mostly too high, where guessing mid-gap is 32% off. That passed our mark. The tests of the method as it's run here weren't blind: the calculation, and our rules for which values count, were refined after results on those cases had been seen, though nothing was fitted to them."}, "values": {"host_band_gap_eV": 1.67, "stable_charges": [0], "transition_levels": []}}, "DD-RSH-CAM": {"method": {"name": "DD-RSH-CAM supercell at one k-point, with the atoms relaxed from where r²SCAN left them after a search in PBEsol, and corrected for its size, with r²SCAN's changes of energy in a larger supercell of 96 atoms at four k-points", "program": "Our DFT code, after the semilocal runs in VASP 6.6.1, with our own scripts for the search, the relaxations and the size correction", "known_error": "As it's run here, against 16 measured levels of s and p elements on a site (13 in Si or Ge), this method was 0.10 eV off on average, or 10% of the gap (42% at worst), and mostly too high, where guessing mid-gap is 31% off. That passed our mark. It gave no value for 2 more. The tests of the method as it's run here weren't blind: the calculation, and our rules for which values count, were refined after results on those cases had been seen, though nothing was fitted to them."}, "values": {"host_band_gap_eV": 1.89, "stable_charges": [0], "transition_levels": []}}}, "agreement": "The functionals r²SCAN, HSE06 and DD-RSH-CAM agree that this defect stays neutral, with no donor or acceptor level. These results aren't independent: the hybrids start from r²SCAN's structures and spins, or from each other's, and try no other charge, and r²SCAN takes HSE06's band edges.", "formation_energy_from_the_elements_in_mid_gap": {"about": "The guest comes from its element at 0 K, and any atom that it replaces returns to its own, so no compound limits their chemical potentials. The Fermi level is in the middle of HSE06's gap, and each method has its own lowest charge there. The elements have r²SCAN's structures and magnetic orders in each method, but for weak moments and moves worth under 0.05 eV, and any change that r²SCAN found in a larger supercell is added in each. Unless it's noted otherwise, the r²SCAN and rev-vdW-DF2 values are VASP's, shifted by our DFT code's difference from it on single points in r²SCAN. The HSE06 value comes from the same code and supercells as its levels, with no dispersion forces. The rev-vdW-DF2 value comes from single points in VASP on r²SCAN's structures and spins, at each charge within 0.5 eV of the lowest in r²SCAN. HSE06's and rev-vdW-DF2's formation energies haven't been checked against measurements.", "r²SCAN": {"program": "VASP, shifted towards our DFT code", "charge": 0, "energy_eV": -0.12}, "HSE06": {"program": "our DFT code", "charge": 0, "energy_eV": -0.13, "by_charge_with_fermi_level_at_valence_band_top_eV": {"0": -0.13}}, "rev-vdW-DF2": {"program": "VASP, shifted towards our DFT code", "charge": 0, "energy_eV": -0.17}, "agreement": {"on_the_sign": "they agree", "spread_eV": 0.05, "spread_as_percent_of_the_mean_size": 36}}, "explaining_quantities": {"about": "These are for the first supercell, and the charges that came out stable, except those whose energy is only an estimate. Each functional relaxes from the last one's structure, and stops once it's predicted to gain under 8 meV more (16 in r²SCAN, after its first step), so distances may be a few hundredths of an Å off its own minimum, or still the last one's. One k-point can split bonds that should be equal, by as much as 6% for a soft centre in a narrow gap, and so a splitting of that size doesn't show a real distortion. A guest's move off its site may be false too. Orbitals are Kohn–Sham ones at the supercell's one k-point, which misses the band edges, and count from that functional's own valence-band top with no correction for the cell's charge, so they aren't transition levels. The nearest atoms needn't all be bonded.", "host_band_edges_on_r²SCAN's_structure_with_the_mean_potentials_aligned": {"r²SCAN": {"valence_band_top_eV": 0.0, "conduction_band_bottom_eV": 1.28}, "HSE06": {"valence_band_top_eV": -0.18, "conduction_band_bottom_eV": 1.49}}, "host_static_permittivity_in_r²SCAN_principal_values": [12.6, 12.6, 12.6], "r²SCAN": {"moments_and_shares": "within VASP's atomic spheres", "nearest_atoms_of_the_replaced_atom_Å": {"Al": [2.45], "Ga": [2.46, 2.46, 2.46]}, "by_charge": {"0": {"no_atom_moved_in_this_functional": true, "nearest_atoms_Å": {"Al": [2.38], "Ga": [2.39, 2.39, 2.39]}, "guest_off_its_site_Å": 0.0, "largest_move_of_a_host_atom_Å": 0.07, "the_cell's_moment_μB": 0, "highest_filled_orbital": {"eV": -0.63, "percent_on_the_guest": 1}, "lowest_empty_orbital": {"eV": 1.92, "percent_on_the_guest": 1}}}}, "HSE06": {"moments_and_shares": "Hirshfeld's and Voronoi's, in our DFT code", "nearest_atoms_of_the_replaced_atom_Å": {"Al": [2.45], "Ga": [2.46, 2.46, 2.46]}, "by_charge": {"0": {"no_atom_moved_in_this_functional": true, "nearest_atoms_Å": {"Al": [2.38], "Ga": [2.39, 2.39, 2.39]}, "guest_off_its_site_Å": 0.0, "largest_move_of_a_host_atom_Å": 0.07, "the_cell's_moment_μB": 0, "highest_filled_orbital": {"eV": -0.67, "percent_on_the_guest": 1}, "lowest_empty_orbital": {"eV": 2.26, "percent_on_the_guest": 2}}}}, "DD-RSH-CAM": {"moments_and_shares": "Hirshfeld's and Voronoi's, in our DFT code", "nearest_atoms_of_the_replaced_atom_Å": {"Al": [2.45], "Ga": [2.46, 2.46, 2.46]}, "by_charge": {"0": {"no_atom_moved_in_this_functional": true, "nearest_atoms_Å": {"Al": [2.38], "Ga": [2.4, 2.39, 2.39]}, "guest_off_its_site_Å": 0.0, "largest_move_of_a_host_atom_Å": 0.07, "the_cell's_moment_μB": 0, "highest_filled_orbital": {"eV": -0.66, "percent_on_the_guest": 1}, "lowest_empty_orbital": {"eV": 2.3, "percent_on_the_guest": 2}}}}}, "structure": {"host": {"relaxed_in": "r²SCAN", "relaxed_by": "our DFT code", "cell": {"a": 5.671}, "sites": [["Ga", "3c", 0, 0.5, 0.5], ["Al", "1a", 0, 0, 0], ["As", "4e", 0.2498, 0.2498, 0.2498]], "starting_structure": "an ordered model of a disordered alloy, made by putting other elements into a structure from the Materials Project or the Crystallography Open Database and relaxing it with the learned potential PET-OMat"}, "defect_in_r²SCAN": {"supercell_vectors_Å": [[-5.671, -5.671, 5.671], [-5.671, 5.671, 5.671], [-5.671, 0.0, -11.342]], "the_16_nearest_atoms_from_the_guest_by_charge_Å": {"0": [["Al", -1.38, -1.37, -1.38], ["Ga", 1.38, 1.38, -1.39], ["Ga", -1.39, 1.38, 1.38], ["Ga", 1.38, -1.38, 1.38], ["As", -0.01, -2.82, -2.82], ["As", -2.82, -2.82, 0.0], ["As", 0.0, -2.82, 2.83], ["As", 0.0, 2.82, -2.82], ["As", 2.82, 2.82, 0.0], ["As", 2.82, -2.82, 0.0], ["As", -0.01, 2.82, 2.82], ["As", -2.82, 2.82, 0.0], ["As", 2.82, 0.0, 2.82], ["As", -2.82, 0.0, -2.82], ["As", 2.82, 0.0, -2.83], ["As", -2.83, 0.0, 2.83]]}}}, "notes": {"on all the methods": ["Charges from +2 to −2 were calculated, in a supercell of 48 atoms whose images lie 9.8 Å apart. There, at one mean-value k-point, away from Γ, VASP relaxed 25 defect structures with PBEsol, and then, with r²SCAN, the best at each charge that the defect held. A relaxation stops, often at its first step in the second functional, once it is predicted to gain under 4 meV more in the first or 8 meV in the second (16 after its first step), and that gain is counted. One that runs out of steps may have up to 50 meV left. The size correction (after Kumagai and Oba) uses a static permittivity of 12.6. Of the structures in PBEsol, 4 began from random distortions, at a charge of 0. Where PBEsol left other forms near the best there, the lowest few were relaxed in r²SCAN too. Last, one in PBEsol began from the best structure of a nearby charge. That stage found no clearly lower state that is counted.", "An electron that might trap itself beside it wasn't sought.", "Only the nearest neighbours are listed, so longer bonds may be left out.", "Every value leaves out spin–orbit coupling, which in r²SCAN narrows the host's gap by 0.10 eV (8%).", "The host was relaxed with its symmetry kept. On a coarser k-mesh that both codes took, VASP's gap with the supercell's PAW files differs from our DFT code's in HSE06 by −0.017 eV (−1.0%), and in DD-RSH-CAM by −0.084 eV (−4.5%). The conduction-band bottom is set by our DFT code's gap, so depths below it from VASP's cells would change by as much against VASP's own.", "DD-RSH-CAM's share of exact exchange comes from the electronic permittivity in r²SCAN, and wasn't made self-consistent. Fitted to the screening in the random-phase approximation on r²SCAN's bands, its inverse range is 1.20 Å⁻¹.", "The search can still miss a lower structure. In 91 settled defects of a random sample, twelve further random starting structures at each charge that they held lowered the least energy at some Fermi level by over 0.1 eV in 11, in r²SCAN's first supercell. The median of those falls was 0.4 eV (17% of the gap), and the largest 1.9 eV. Counting unstable charges too, 27 of 424 states fell by over 0.1 eV. This record's values include no such further random structures.", "To scale any error here, 0.1 eV is 6% of this crystal's gap in HSE06. The tests and other runs of ours that the methods' notes cite mostly used earlier builds of the programs."], "on r²SCAN": ["Aligned by the mean electrostatic potential, HSE06's valence-band top lies 0.18 eV below r²SCAN's, and its conduction-band bottom 0.21 eV above r²SCAN's, whose gap is 1.28 eV with the supercell's settings. Unless it is said below, a deep level stays put while those edges move, so its depth changes by that edge's shift.", "With r²SCAN, VASP also relaxed the states that are stable or nearly so in a larger supercell, of 96 atoms whose images lie 13.9 Å apart, and corrected them likewise. That changed their energies by 0.00 eV at 0. In that cell they and the perfect crystal were last relaxed with four k-points in place of one, which by itself changed their energies by up to 0.01 eV. The results include those changes, while the structures are the first cell's. Any other charge takes the change of the nearest one that was repeated. Counting from the valence-band top, the first cell alone gave no level in the gap.", "The defect is neutral at every Fermi level, with no level in the gap.", "At a charge of 0, it has 1 Al at 2.38 Å and 3 Ga at 2.39 Å, where As had 1 Al at 2.45 Å and 3 Ga at 2.46 Å.", "These energies put the crystal 3 meV per atom above its competing phases of other formulas, which is within the functional's error, so it is taken as level with them, which narrows the chemical potentials' range or fixes them.", "With the Fermi level at the valence-band top, the formation energy is 2.33 eV at a charge of +2. By these runs that charge is never stable, and in a larger cell the defect may not keep it.", "The chemical potentials rest on energies at 0 K in r²SCAN, by our DFT code, of the elements, the host and any competing phases, each relaxed within its symmetry and searched for lower magnetic states in small cells. Those phases were picked from lists of known and predicted crystals by earlier calculations and learned potentials' estimates, so one may have been missed. Unmeasured cells that seem to be only the host with a little of the guest weren't counted.", "The formation energy depends only on the difference between the two chemical potentials, and other pairs may give the same."], "on HSE06": ["Our DFT code then relaxed the perfect cell and two of the defect's structures in HSE06, on the same lattice. The perfect cell's atoms hardly moved. The valence-band top and the gap of 1.67 eV are HSE06's by our DFT code for the crystal's own cell, whose atoms were relaxed likewise, but on a k-mesh and with its symmetry kept. That hardly changed the gap.", "At each structure's end our DFT code searched for a lower electronic state, with the net spin free. The atoms were held in that search, so it can miss a state that is lower only once they have moved. For the states that count it found none more than 0.03 eV lower.", "With r²SCAN, VASP also relaxed the states that are stable or nearly so in a larger supercell, of 96 atoms whose images lie 13.9 Å apart, and corrected them likewise. That changed their energies by 0.00 eV at 0. In that cell they and the perfect crystal were last relaxed with four k-points in place of one, which by itself changed their energies by up to 0.01 eV. HSE06 wasn't run in that cell, and its energies at those charges are given the same changes. Any other charge takes the change of the nearest one that was repeated.", "The defect is neutral at every Fermi level, with no level found in the gap. No positive state was found to be stable in the gap. No negative state was found to be stable in the gap.", "Counting from the valence-band top, the study from r²SCAN's energies, in the same gap, has no level in the gap.", "At a charge of 0, it has 1 Al at 2.38 Å and 3 Ga at 2.39 Å, where As had 1 Al at 2.45 Å and 3 Ga at 2.46 Å.", "The defect's own relaxation in HSE06 gained 0.01 eV at +2 and 0.00 eV at 0."], "on DD-RSH-CAM": ["Our DFT code then relaxed the perfect cell and two of the defect's structures in DD-RSH-CAM, on the same lattice. The perfect cell's atoms moved by up to 0.01 Å, which gained 0.01 eV, and the defect's structures were given the same moves beforehand. The valence-band top and the gap of 1.89 eV are DD-RSH-CAM's by our DFT code for the crystal's own cell, whose atoms were relaxed likewise, but on a k-mesh and with its symmetry kept. That widened the gap by 0.01 eV. DD-RSH-CAM's share of exact exchange falls from 100% at short range to 9% at long range, which is the inverse of the crystal's electronic permittivity, and is half way between at 0.4 Å.", "At each structure's end our DFT code searched for a lower electronic state, with the net spin free. The atoms were held in that search, so it can miss a state that is lower only once they have moved. For the states that count it found none more than 0.03 eV lower.", "With r²SCAN, VASP also relaxed the states that are stable or nearly so in a larger supercell, of 96 atoms whose images lie 13.9 Å apart, and corrected them likewise. That changed their energies by 0.00 eV at 0. In that cell they and the perfect crystal were last relaxed with four k-points in place of one, which by itself changed their energies by up to 0.01 eV. DD-RSH-CAM wasn't run in that cell, and its energies at those charges are given the same changes. Any other charge takes the change of the nearest one that was repeated.", "The defect is neutral at every Fermi level, with no level found in the gap. No positive state was found to be stable in the gap. No negative state was found to be stable in the gap.", "Counting from the valence-band top, the study from r²SCAN's energies, in HSE06's gap of 1.7 eV, has no level in the gap.", "At a charge of 0, it has 1 Al at 2.38 Å and 3 Ga at 2.40 Å, where As had 1 Al at 2.45 Å and 3 Ga at 2.46 Å.", "The defect's own relaxation in DD-RSH-CAM gained 0.01 eV at +2 and 0.00 eV at 0."]}, "run_times": ["HSE06 single point, with a search for lower states, in our DFT code (48 atoms): 113 s on 8 vCPUs (AMD EPYC).", "HSE06 relaxation, with a search for lower states, in our DFT code, 3 runs (48 atoms): 70 to 337 s each on 8 vCPUs (AMD EPYC, Intel Xeon).", "HSE06 band edges of the host in our DFT code (8 atoms): 5 s on 16 vCPUs (AMD EPYC).", "HSE06 relaxation of the host's own cell in our DFT code (8 atoms): 14 s on 8 vCPUs (AMD EPYC).", "HSE06 band edges of the host in our DFT code (8 atoms): 12 s on 8 vCPUs (AMD EPYC).", "DD-RSH-CAM single point, with a search for lower states, in our DFT code (48 atoms): 141 s on 8 vCPUs (AMD EPYC).", "DD-RSH-CAM relaxation, with a search for lower states, in our DFT code, 3 runs (48 atoms): 105 to 194 s each on 8 vCPUs (AMD EPYC).", "DD-RSH-CAM band edges of the host in our DFT code (8 atoms): 8 s on 16 vCPUs (AMD EPYC).", "DD-RSH-CAM relaxation of the host's own cell in our DFT code (8 atoms): 29 s on 8 vCPUs (Intel Xeon).", "DD-RSH-CAM band edges of the host in our DFT code (8 atoms): 76 s on 8 vCPUs (Intel Xeon).", "HSE06 single point of a reference in our DFT code, 2 runs (2 to 4 atoms): 9 to 28 s each on 8 vCPUs (AMD EPYC).", "r²SCAN single point, with a search for lower states, in our DFT code, 2 runs (48 atoms): 27 to 42 s each on 8 vCPUs (AMD EPYC, Intel Xeon).", "r²SCAN single point of a reference in our DFT code, 2 runs (2 to 4 atoms): 3 to 5 s each on 8 vCPUs (AMD EPYC)."]}